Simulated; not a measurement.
{"formula": "Ca4Sb2O", "space_group": "I4/mmm", "property": "point defect", "of": {"defect": "N on O's site"}, "method": {"name": "r²SCAN+rVV10 supercell at one k-point, searched from several starting structures in PBEsol, relaxed in VASP, given its energies by single points in our DFT code, corrected for its size, and set against HSE06's band edges", "program": "VASP 6.6.1 for the supercells' structures, with our DFT code for their energies, our DFT code for the band edges and the permittivity, and pydefect 0.10.1 for the correction", "known_error": "Twenty-four acceptors' levels were 0.26 eV from measured ones on average, and mostly too deep; formation energies were 0.5 eV off for Schottky and Frenkel pairs, nearly all in halides, and a like calculation of neutral oxygen vacancies was 0.8 eV off. All those tests but the oxygen vacancies' had VASP's energies for the supercells, and not our DFT code's. The cells weren't relaxed again in our DFT code, which would usually change the energies only slightly."}, "notes": ["Charges from +1 to −1 were calculated, in a supercell of 49 atoms whose images lie 10.4 Å apart. There, at one mean-value k-point, away from Γ, VASP relaxed ten defect structures with PBEsol, and then, with r²SCAN+rVV10, the best at each charge that the defect held. A relaxation stops, often at its first step in the second functional, once it is predicted to gain under 4 meV more in the first or 8 meV in the second, and that gain is counted. One that runs out of steps may have up to 50 meV left. The size correction (after Kumagai and Oba) uses a static permittivity of 17 to 33 by axis.", "Only the nearest neighbours are listed, so longer bonds may be left out.", "The remaining notes are on the crystal's structure and ground state.", "The gap in r²SCAN+rVV10 is typically 20 to 30% too narrow, by our tests.", "With spin–orbit coupling a gap in r²SCAN+rVV10 is usually too narrow, so it needn't be nearer the real one than the gap without."], "caution": "Some of these results are doubtful; see the notes after them.", "values": {"host_band_gap_eV": 1.54, "stable_charges": [0, -1], "transition_levels": [{"charges": "0/-1", "above_valence_band_eV": 0.01, "below_conduction_band_eV": 1.53, "kind": "shallow acceptor"}], "formation_energy_with_fermi_level_at_valence_band_top_eV": {"0": 0.52, "-1": 0.53}, "formation_energy_with_fermi_level_in_mid_gap_eV": -0.24, "growth_for_these_energies": {"favours_the_defect": "most", "chemical_potentials_from_elements_at_0_K_eV": {"N": -1.03, "O": -5.27}, "in_equilibrium_with": ["N₂ gas at 1000 K and 1 bar", "solid Ca₄Sb₃ (structure by analogy)", "solid Ca₃SbN from the Materials Project"]}}, "structure": {"cell": {"a": 4.668, "c": 16.212}, "sites": [["Ca", "4c", 0, 0.5, 0], ["Ca", "4e", 0, 0, 0.1651], ["Sb", "4e", 0, 0, 0.3607], ["O", "2a", 0, 0, 0]], "relaxed_in": "r²SCAN+rVV10", "starting_structure": "a measured one from the Crystallography Open Database"}, "ground_state": {"method": "r²SCAN+rVV10", "program": "our DFT code", "energy_above_hull_meV_per_atom": 0, "magnetic_order": "none"}, "notes_on_the_results": {"notes": ["Aligned by the mean electrostatic potential, HSE06's valence-band top lies 0.18 eV below r²SCAN+rVV10's, and its conduction-band bottom 0.15 eV above r²SCAN+rVV10's, whose gap is 1.21 eV with the supercell's settings. These values leave out spin–orbit coupling, which narrows the ground state's gap by 0.18 eV. Unless it is said below, a deep level stays put while those edges move, so its depth changes by that edge's shift.", "The formation energies and levels are from single points in our DFT code with r²SCAN+rVV10, at the same k-point, on the structures that VASP relaxed: the perfect cell's and the defect's at charges of +1, 0 and −1. The elements' energies are our DFT code's too, as the chemical potentials are. The structures, the spins, the orbitals that decide which states count and the band masses are VASP's. So are r²SCAN's own gap and band edges above.", "The level (0/−1) is shallow: no deeper state of its hole was found by a search that began in PBEsol, and a hydrogen-like model with a calculated band mass of 0.44 free-electron masses binds it by roughly 0.013 eV.", "At a charge of −1, it has 6 Ca at 2.33 to 2.55 Å, where O had 6 Ca at 2.33 to 2.68 Å.", "With the Fermi level at the valence-band top, the formation energy is 4.43 eV at a charge of +1. By these runs that charge is never stable, and in a larger cell the defect may not keep it.", "N₂ and O₂ are taken as no richer than at 1000 K and 1 bar, and all else is at 0 K. With the Fermi level less than 1.01 eV below the conduction-band bottom its energy is below zero, so it would form until it had pushed the Fermi level back."]}, "run_times": {"this_property": ["Our DFT code, r²SCAN single point, 2 runs (7 atoms): 6 s (75 k-points) and 7 s (243 k-points) on 4 vCPUs (Intel Xeon Platinum 8488C).", "Our DFT code, r²SCAN single point with band energies, 5 runs (7 atoms, 75 k-points): from 4 s (bands at 5 k-points) to 8 s (bands at 55 k-points) on 4 vCPUs, summing to 29 s.", "Our DFT code, HSE06 single point with band energies (7 atoms, 147 k-points, bands at 2 k-points): 58 s on 16 vCPUs (AMD EPYC).", "Our DFT code, r²SCAN single point with band energies (7 atoms, 147 k-points, bands at 4 k-points): 7 s on 4 vCPUs (AMD EPYC).", "Our DFT code, r²SCAN DFPT Γ-point phonons, permittivity and Born charges with their ground state (7 atoms, 100 k-points, 600-point k-mesh for the density and further k-points of its own for the field's response): 37 s on 16 vCPUs (AMD EPYC).", "pydefect, finite-size charge corrections, 9 runs: 2 to 3 s each on 4 vCPUs (AMD EPYC), summing to 21 s.", "Our DFT code, r²SCAN+rVV10 single point, 4 runs (49 atoms, 1 k-point): from 55 s to 1.7 min (spin-polarised) on 4 vCPUs (Intel Xeon), summing to 4.7 min.", "Our DFT code, r²SCAN+rVV10 single point with band energies (7 atoms, 147 k-points, bands at 4 k-points): 13 s on 4 vCPUs (Intel Xeon).", "Its runs, timed or not, include those on the perfect crystal, and any on an element, but not those behind its hull of competing phases."]}}